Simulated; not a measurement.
{"subject": "Diffusion of one Co adatom on Ru(0001), with a full layer of H in fcc hollows", "series": ["Adatoms on Ru(0001), with a full layer of H in fcc hollows, in which the adatom changes"], "substrate": "The cell has Ru₆₄H₁₆ and one adatom, in 10.79 × 10.79 Å at 120°, and is 22.9 Å high. The slab was cut from the bulk crystal, with 4 atomic layers. The lowest 2 are held at the bulk's places. Its lattice constants are r²SCAN+rVV10's. The clean slab was relaxed in each semilocal method, also from one random shake, which found nothing lower by over 0.02 eV.", "method": {"r²SCAN+rVV10": "Plane-wave PAW in the DFT code, with a cutoff of 510 eV (the middle of a smooth one), 3 × 3 k-points centred on Γ, Gaussian smearing of 0.15 eV extrapolated to zero, and a dipole correction. Spin is collinear, with a free moment. Each site and saddle is converged to 0.03 eV/Å on DFT's own forces, and each saddle's DFT curvature along its path is negative or nearly zero, unless a doubt says otherwise. Forces had an SCF tolerance of 1e-6 eV an atom, which is looser than the default. Each energy had the default, and the program's search for lower electronic states.", "rev-vdW-DF2": "Converged in the same way in the same cell, with a cutoff of 510 eV. Its points began at r²SCAN+rVV10's, and it had no search of its own for other sites or paths.", "RPBE": "Converged in the same way in the same cell, with a cutoff of 510 eV. Its points began at r²SCAN+rVV10's, and it had no search of its own for other sites or paths.", "search": "The learned potential PET-OMat-S v1.0.0, corrected to this case's 13 r²SCAN+rVV10 points, proposed the structures. From 6 unlike places it found 2 sites and traced 3 paths between sites. Exchange with the surface's atoms isn't covered. Every energy here is DFT's, but which sites a saddle joins, and the stability of each point in other directions, rest on that corrected potential.", "left_out": "The energies have no zero-point or thermal part, and no spin–orbit coupling. The cell is neutral, and the surface has no defects but those named."}, "known_errors": ["Against 87 measured barriers on flat faces, mostly of metals, r²SCAN+rVV10's median error is 26% (0.08 eV), more often too high than too low, which misses our mark of 20%. Between cases that share an adatom or a substrate and differ by over 0.1 eV, it has the right order in 169 of 186 pairs, with a mean error of 47% of the mean difference. The measurements have errors too, and those of different laboratories sometimes differ severalfold. Only 9 of them aren't on metals (Ge(001), Si(001), TiO2(110), graphene), and there the median error is 31% (0.09 eV), or 26% in PBEsol.", "Against 26 measured adsorption energies of metal atoms, nearly all on metals, r²SCAN+rVV10's median error is 26% (0.53 eV; always guessing the measured median gives 15%), and it binds too strongly in 21. That misses our mark of 10%.", "A harder search from other starts, begun on another potential, was made for 19 random cases of this sort (4 slower ones, on the less symmetric faces above all, had not ended, and may do worse). It changed 1 of 18 barriers by over 0.03 eV (+0.12 eV), and 3 more had a value in only one of the searches. Rearranged structures are only met by chance, and it met one over 0.1 eV below the usual search's lowest in 4 of those cases. In one its lowest site was 0.1 eV (3%) lower.", "Thicker or wider slabs of this sort weren't tried with an adatom."], "meanings": "An adsorption energy is from the clean slab and the free atom, and is negative where the atom binds. A barrier for hopping is the highest saddle on the lowest route that was found from the adatom's lowest site to a copy of it, less that site's energy. A structure counts as rearranged, and not as a site, if an atom of the slab has left its place, or if the adatom lies over 2 Å below where it would touch the slab from above (by covalent radii). Hydrogen isn't counted in that height, and at a site the hydrogens may have turned, and one may have left its atom, by up to 4.2 Å.", "energies_eV": {"barrier for hopping, in the easiest direction": {"r²SCAN+rVV10": 0.407, "rev-vdW-DF2": 0.401, "RPBE": 0.348}, "adsorption energy": {"r²SCAN+rVV10": -3.163, "rev-vdW-DF2": -3.266, "RPBE": -2.523}}, "agreement_between_methods": ["The barrier for hopping spans 0.059 eV among these 3 methods, or 15% of their mean size.", "The adsorption energy spans 0.743 eV among these 3 methods, or 25% of their mean size.", "They agree on the sign of each energy that more than one of them gives."], "rates_per_second": {"about": "At 25, 100, 250 and 400 °C, for crossing one copy of that saddle from the site that its barrier counts from, by transition-state theory with no tunnelling or recrossing. Every method takes r²SCAN+rVV10's prefactors, which treat the adatom alone, on a held slab, as a quantum harmonic oscillator. The prefactors haven't been checked against measurements, and an error of 0.1 eV in a barrier changes a rate 49-fold at 25 °C and 5.6-fold at 400 °C.", "hopping, in the easiest direction": {"prefactor": "3.9e12, 3.9e12, 3.9e12, 3.9e12 (from vibrations of 4.5, 4.5 and 6.3 THz at the site, and 5.3 and 6.3 THz across the saddle)", "r²SCAN+rVV10": "5.2e5, 1.2e7, 4.7e8, 3.5e9", "rev-vdW-DF2": "6.5e5, 1.5e7, 5.3e8, 3.9e9", "RPBE": "5.2e6, 7.8e7, 1.7e9, 9.6e9", "fastest_over_slowest": "9.9, 6.3, 3.7, 2.8"}}, "routes_in_r²SCAN+rVV10": {"barrier for hopping, in the easiest direction": "Routes of this height span the whole plane. On the corrected potential one of them has 3 moves, of 0.9, 1.1 and 0.9 Å, and advances by (2.7, 0.0) Å."}, "sites_and_saddles_in_r²SCAN+rVV10": {"lowest site": {"nearest_neighbours_A": "3 H at 1.80, 3 Ru at 2.51", "height_over_the_clean_slab's_outermost_atom_A": 0.93, "most_displaced_atom_of_the_slab": "H, by 0.14 Å", "adatom's_Bader_charge_e": 0.51, "adatom's_Hirshfeld_moment_muB": 2.0, "cell's_moment_muB": 3.83, "change_in_the_work_function_eV": -0.68, "atoms_around_the_adatom_A": "Co 0.00 0.00 0.00; H 0.00 -1.62 -0.80; H 1.40 0.81 -0.80; H -1.40 0.81 -0.80; Ru 1.37 -0.79 -1.95; Ru 0.00 1.58 -1.95; Ru -1.37 -0.79 -1.95; H 0.00 3.11 -0.92; H 2.69 -1.55 -0.92; H -2.69 -1.55 -0.92; Ru 2.71 1.56 -1.96; Ru -2.71 1.56 -1.96; Ru 0.00 -3.13 -1.96; Ru 0.00 0.00 -4.09"}, "saddle of the hop": {"energy_over_the_lowest_site_eV": 0.407, "nearest_neighbours_A": "1 H at 1.64, 1 Ru at 2.35, 2 H at 2.38, 2 Ru at 2.70", "height_over_the_clean_slab's_outermost_atom_A": 0.98, "most_displaced_atom_of_the_slab": "H, by 1.06 Å, with its neighbours 1 Co at 1.64, 1 Ru at 1.90, 1 Ru at 1.91 Å", "adatom's_Bader_charge_e": 0.5, "adatom's_Hirshfeld_moment_muB": 2.08, "cell's_moment_muB": 3.53, "change_in_the_work_function_eV": -0.72, "adatom's_rough_share_of_the_motion_along_the_path": 0.86, "atoms_around_the_adatom_A": "Co 0.00 0.00 0.00; H 0.00 1.53 -0.60; Ru 0.00 -1.06 -2.10; H 1.28 -1.76 -0.96; H -1.29 -1.76 -0.96; Ru 1.32 1.31 -1.95; Ru -1.33 1.31 -1.95; H 2.70 0.57 -0.95; H -2.71 0.57 -0.95; H 1.42 2.90 -0.99; H -1.43 2.90 -0.99; Ru 2.69 -1.01 -2.00; Ru -2.70 -1.01 -2.00; Ru 1.35 -3.38 -2.02; Ru -1.36 -3.38 -2.02"}, "other site 1": {"energy_over_the_lowest_site_eV": 0.112, "nearest_neighbours_A": "1 H at 1.70, 2 H at 2.29, 2 Ru at 2.42, 1 Ru at 2.84", "height_over_the_clean_slab's_outermost_atom_A": 0.9, "most_displaced_atom_of_the_slab": "H, by 1.26 Å, with its neighbours 1 Co at 1.70, 1 Ru at 1.73 Å", "adatom's_Bader_charge_e": 0.51, "adatom's_Hirshfeld_moment_muB": 2.07, "cell's_moment_muB": 2.99, "change_in_the_work_function_eV": -0.62, "atoms_around_the_adatom_A": "Co 0.00 0.00 0.00; H -1.47 0.85 -0.15; H 0.71 -1.99 -0.87; H 2.08 0.39 -0.87; Ru -0.62 -1.24 -1.98; Ru 0.76 1.16 -1.98; Ru -1.90 1.10 -1.80; H -1.93 -1.97 -0.90; H 0.75 2.66 -0.90; Ru 2.08 -1.20 -1.90; H -3.31 0.38 -0.90; H -1.98 2.68 -0.90; Ru -3.31 -1.22 -1.93; Ru -0.60 3.48 -1.93; H 3.43 -1.98 -0.89; Ru 0.76 -3.57 -1.93; Ru 3.47 1.13 -1.93; Ru 0.75 -0.43 -4.06"}}, "clean_surface": {"work_function_eV": {"r²SCAN+rVV10": 5.06, "rev-vdW-DF2": 5.17, "RPBE": 4.83}, "top_layer's_d_band_centre_from_the_Fermi_level_eV": {"r²SCAN+rVV10": {"Ru": -1.83}}}, "free_atom": {"moment_muB": {"r²SCAN+rVV10": 3.0, "rev-vdW-DF2": 3.0, "RPBE": 3.0}}, "run_times": ["r²SCAN+rVV10 relaxation of a clean slab (80 atoms): 441 s on 16 vCPUs (AMD EPYC).", "search for sites and paths on the learned potential PET-OMat-S v1.0.0 (81 atoms): 110 s on 8 vCPUs (Intel Xeon).", "r²SCAN+rVV10 single points that steer the search in the DFT code, 4 runs (81 atoms): 171 to 518 s each on 16 vCPUs (AMD EPYC, Intel Xeon).", "search for sites and paths on the learned potential PET-OMat-S v1.0.0, corrected to the DFT points so far, 2 runs (81 atoms): 104 to 127 s each on 8 vCPUs (AMD EPYC, Intel Xeon).", "r²SCAN+rVV10 points that settle a minimum, and its search for lower states, in the DFT code, 2 runs (81 atoms): 490 to 2,073 s each on 16 vCPUs (AMD EPYC, Intel Xeon).", "r²SCAN+rVV10 points that settle a saddle, and its search for lower states, in the DFT code (81 atoms): 1,091 s on 16 vCPUs (AMD EPYC).", "r²SCAN+rVV10 single point of a clean slab, with the search for lower states, in the DFT code (80 atoms): 426 s on 16 vCPUs (AMD EPYC).", "r²SCAN+rVV10 states of a free atom in the DFT code (1 atoms): 152 s on 8 vCPUs (AMD EPYC).", "r²SCAN+rVV10 single points for the adatom's vibrations in the DFT code, 2 runs (81 atoms): 1,335 to 1,376 s each on 16 vCPUs (Intel Xeon 6975P-C).", "rev-vdW-DF2 relaxation of a clean slab, 2 runs (80 atoms): 35 to 281 s each on 16 vCPUs (AMD EPYC).", "rev-vdW-DF2 single point of a clean slab, with the search for lower states, in the DFT code (80 atoms): 289 s on 16 vCPUs (AMD EPYC).", "rev-vdW-DF2 states of a free atom in the DFT code (1 atoms): 67 s on 8 vCPUs (AMD EPYC).", "rev-vdW-DF2 points that settle a minimum, and its search for lower states, in the DFT code, 2 runs (81 atoms): 953 to 1,296 s each on 16 vCPUs (Intel Xeon).", "rev-vdW-DF2 points that settle a saddle, and its search for lower states, in the DFT code (81 atoms): 895 s on 16 vCPUs (AMD EPYC 9755).", "RPBE relaxation of a clean slab, 2 runs (80 atoms): 30 to 266 s each on 16 vCPUs (AMD EPYC).", "RPBE single point of a clean slab, with the search for lower states, in the DFT code (80 atoms): 233 s on 16 vCPUs (AMD EPYC).", "RPBE states of a free atom in the DFT code (1 atoms): 26 s on 8 vCPUs (AMD EPYC).", "RPBE points that settle a minimum, and its search for lower states, in the DFT code, 2 runs (81 atoms): 227 to 521 s each on 16 vCPUs (AMD EPYC, Intel Xeon).", "RPBE points that settle a saddle, and its search for lower states, in the DFT code (81 atoms): 1,014 s on 16 vCPUs (AMD EPYC 9755)."]}